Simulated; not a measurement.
{"formula": "BaNiScS3", "space_group": "Cmcm", "property": "orbital make-up of the electronic states", "method": {"name": "r²SCAN, with Löwdin's projections of the states", "program": "our DFT code", "known_error": "In our tests on 61 crystals, our DFT code and VASP agreed within 0.05 eV on a centre and 1 point on a share nine times in ten, but another choice of orbitals often changes a share by 10 to 60% of itself, and typically moves a centre by 0.1 eV, or by 0.3 for an early metal's d and 0.7 for a metal's p."}, "notes": ["Our DFT code projects the states on free atoms' orbitals, made orthogonal by Löwdin's method, and our own script averages over energy, so counts and shares are approximate.", "A shell's centre is the mean energy of the middle 80% of its filled states, over all its element's atoms, and its marks are the means around their 10% and 90% points. Its count includes its share of the bonds, so a formally empty shell has one too.", "Energies are from the Fermi level, and states are counted down to −12 eV, or −17 for Ba 5p, Sc 3d and S 3p. A shell may have gaps between its marks, so its centre is a mean and needn't be a level. Weight in a distant band can pull a mark far out, and the centre too.", "Densities of states are of both spins, and are converged to about 5%, except beside narrow peaks and in dips. Those at the Fermi level are averaged over about 0.1 eV, so beside a steep edge they take in its tail.", "The rest of the states lies in shells that aren't named, such as most elements' outer s, or in no orbital, as between the atoms. Most metals' empty p shells aren't projected on, so their neighbours' counts and shares take in part of that weight.", "The empty d shell of Ba is projected on for the shares, and not for the counts.", "The d shells of Ba and Sc are wide enough to take in part of the neighbours' states, so their weight in the filled states and at the Fermi level can be too high.", "These states are calculated without spin–orbit coupling, which would split Ba 5p.", "The remaining notes are on the crystal's structure and ground state.", "Without a U, r²SCAN can turn an insulating sulfide or selenide with moments into a metal, as r²SCAN did GaV₄S₈ in our tests, though most such metals had no gap in HSE06 either.", "r²SCAN can give a metal moments that are too large, or that the real one lacks, and can choose the wrong order."], "caution": "The crystal's structure or ground state is in some doubt; see the notes after the results.", "values": {"filled_shells": {"Ba 5p": {"electrons_per_atom": 6.0, "centre_eV": -13.48, "lower_mark_eV": -14.5, "upper_mark_eV": -12.6}, "Ni 3d": {"electrons_per_atom": 8.7, "centre_eV": -2.04, "lower_mark_eV": -4.3, "upper_mark_eV": -0.6}, "Sc 3d": {"electrons_per_atom": 1.7, "centre_eV": null, "lower_mark_eV": null, "upper_mark_eV": -1.0}, "S 3p": {"electrons_per_atom": 5.0, "centre_eV": -3.83, "lower_mark_eV": -5.4, "upper_mark_eV": -1.6}}, "states_at_the_fermi_level_per_eV_per_atom": 0.22, "mean_states_per_eV_per_atom_in_ranges_from_the_fermi_level": {"−1.5 to 0 eV": 0.64, "−0.3 to 0 eV": 0.26, "0 to 0.3 eV": 0.28, "0 to 1.5 eV": 0.18}, "shares_at_the_fermi_level_percent": {"Ni 3d": 66, "S 3p": 19, "Sc 3d": 9, "Ba 5d": 2, "the rest": 4}, "states_at_the_fermi_level_per_eV_per_atom_of_its_element": {"Ba 5d": 0.032, "Ni 3d": 0.88, "Sc 3d": 0.12, "S 3p": 0.083}}, "structure": {"cell": {"a": 3.87, "b": 13.431, "c": 9.748}, "sites": [["Ba", "4c", 0, 0.2571, 0.25], ["Ni", "4c", 0, 0.5297, 0.25], ["Sc", "4a", 0, 0, 0], ["S", "4c", 0, 0.9392, 0.25], ["S", "8f", 0, 0.3739, 0.5579]], "relaxed_in": "r²SCAN", "starting_structure": "a calculated one from the Alexandria database"}, "ground_state": {"method": "r²SCAN", "program": "our DFT code", "energy_above_hull_meV_per_atom": 25, "magnetic_order": "antiferromagnetic", "kind_of_order_is_decided_in_this_method": false}, "notes_on_the_results": {"notes": ["Part of Sc 3d lies far down, among the s bands, which pull its lower mark down to −10.0 eV, and can pull its centre too, which comes out at −3.68 eV, so neither is given as a value.", "Within 1.5 eV of the Fermi level the density of states, per eV and atom and averaged over about 0.1 eV, is highest (1.35) at −1.35 eV. It stays above half of that from −1.63 to −1.12 eV, which reaches beyond those 1.5 eV. Within 1.5 eV of the Fermi level it is lowest (0.008) at +0.65 eV.", "The remaining notes are on the crystal's structure and ground state.", "The magnetic order is undecided, since the lowest states are too close to rank with confidence.", "In its magnetic order, a distortion strains the crystal by up to 0.8% and shifts atoms by up to 0.08 Å, which is averaged out in the structure that is given."]}, "run_times": {"this_property": ["Our DFT code, r²SCAN single point with density of states, 2 runs (24 atoms, 300 k-points, 1,296-point k-mesh for the density of states, spin-polarised): 4.3 to 4.8 min each on 16 vCPUs (AMD EPYC).", "Of these, the runs added for the analysis of the shells (methods run: r²SCAN) used 78 vCPU-minutes.", "Of these, the runs added for the analysis of the Fermi level (methods run: r²SCAN) used 69 vCPU-minutes.", "A calculation may also rest on runs that weren't added for it."]}}